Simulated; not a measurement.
{"formula": "Ba2AgAu4Ga3", "space_group": "P-4m2", "property": "optical response and colour of a metal", "method": {"name": "r²SCAN", "program": "dft", "known_error": "In our tests on 21 metals, its reflectance near 633 nm missed the measured one by 4 percentage points in the median, but by 19 to 28 in copper, TiN and AuAl₂, and in an earlier test by 38 in VN."}, "notes": ["The spectrum is that of independent particles, without local fields or spin–orbit coupling. The free electrons' damping isn't calculated, but taken as 0.1 eV. The transitions between bands are smeared by 0.1 eV, and their lifetimes, which would smooth peaks and dips, are left out.", "A reflectance is a flat surface's at normal incidence, and the colour is that of its mirror reflection in daylight. They and ε are means over polarisations. The film is free-standing and has that mean ε, and the sunlight is AM1.5G. The sphere is far smaller than the wavelength, and a value for a range is a mean over photon energy.", "r²SCAN puts the filled d bands of Au too high, so any transitions from them begin too low, in a true metal by some tenths of an eV.", "The lowest plasmon is taken as the first energy at which ε₁ rises through zero with an ε₂ under 2, or under 5 if that zero is sharp. The strongest peak of energy loss can lie far higher. Over 8 eV ε₁ often grazes zero, so the plasmon can be many eV wide, and another zero could have counted. Its energy hasn't been tested against measurement."], "values": {"unscreened_plasma_energy_of_free_electrons_eV": 4.31, "least_unscreened_plasma_energy_over_polarisations_eV": 3.57, "polarisation_of_plasmon_and_onset": "across c", "lowest_plasmon_eV": 9.42, "interband_onset_eV": null, "reflectance_percent": {"450 nm": 62, "550 nm": 65, "633 nm": 63, "650 nm": 63}, "permittivity_at_633_nm": {"ε1": -8.7, "ε2": 17}, "interband_ε2": {"0.5 eV": 64, "0.75 eV": 39, "1 eV": 32, "1.25 eV": 26, "1.5 eV": 24, "2 eV": 16, "3 eV": 5.3, "5 eV": 5.9}, "plasmonic_quality_−ε1/ε2_at_633_nm": 0.51, "colour_CIELAB": {"L*": 84, "a*": -3, "b*": 1, "C*": 3}, "sunlight_absorbed_by_an_opaque_piece_percent": 34, "daylight_through_a_10_nm_film_percent": 28, "width_of_hyperbolic_range_eV": 0.0, "absorption_of_a_small_sphere_in_water_um2_per_um3": {"400 to 700 nm": 26, "700 to 1350 nm": 5.2}, "mean_interband_ε2_from_800_to_2500_nm": 34}, "structure": {"cell": {"a": 4.701, "c": 10.544}, "sites": [["Ba", "2g", 0, 0.5, 0.2493], ["Ag", "1a", 0, 0, 0], ["Au", "1c", 0.5, 0.5, 0.5], ["Au", "1d", 0, 0, 0.5], ["Au", "2g", 0, 0.5, 0.8621], ["Ga", "1b", 0.5, 0.5, 0], ["Ga", "2g", 0, 0.5, 0.6132]], "relaxed_in": "r²SCAN", "starting_structure": "a calculated one from the Alexandria database"}, "ground_state": {"method": "r²SCAN", "program": "dft", "energy_above_hull_meV_per_atom": 21, "magnetic_order": "none"}, "notes_on_the_results": {"notes": ["The free electrons' plasma energy is 4.31 eV (4.6 across c and 3.6 along c). The plasmon is given for light polarised across c, where the crystal conducts best. That polarisation's ε₁ first rises through zero at 3.82 eV, but with an ε₂ of 5.2 that is too damped to count as a plasmon. The lowest zero that is sharp, or has little loss, is the plasmon at 9.42 eV.", "Up to 8 eV, the mean ε₂ of the transitions between bands has a local peak of 6.4 at 4.8 eV. For light polarised across c, the ε₂ of the transitions between bands is already over 1 at 0.3 eV, the lowest energy that is looked at, so no onset is given. A clear window, in which it stays under 1 just above the plasmon, is looked for only where the plasmon lies under 5 eV.", "At 633 nm, depending on the polarisation, it reflects 64% across c and 61% along c, a contrast of 3 points.", "Between 0.5 and 5 eV, a small sphere of it in water absorbs with its most prominent peak at 3.27 eV, where its cross-section for each volume is 78 μm² per μm³ and ε is −3.6 + 4.4i for the polarisation that absorbs most. The sphere's plasmon needs ε₁ near −3.5 and a small ε₂.", "From 4.82 eV to 5.29 eV, ε₁ is negative for one polarisation and positive for another, and that is the widest of several such stretches. But to count as hyperbolic it has to be larger in size than ε₂ in both, and no such range is 0.05 eV wide. Within that stretch it comes nearest at 5.13 eV, where ε is −0.34 + 5.7i across c and 0.36 + 6.5i along c."]}, "run_times": {"this_property": ["r²SCAN single point with independent-particle optics (10 atoms, 256 k-points, 128-point k-mesh for the optics, 157 bands, k·p interpolation between the k-points): 2.0 min on 4 vCPUs (AMD EPYC)."]}}